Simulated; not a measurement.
{"formula": "In4AsP3", "space_group": "P-43m", "property": "point defect", "of": {"defect": "C on P's site"}, "method": {"name": "HSE06 supercell at one k-point, with the atoms relaxed from where r²SCAN+rVV10 left them after a search in PBEsol, and corrected for its size, with r²SCAN+rVV10's changes of energy in a larger supercell of 96 atoms", "program": "VASP 6.6.1, with our DFT code for the band gap and the permittivities, and pydefect 0.10.1 for the correction", "known_error": "Only two deep acceptors' levels were checked, which were 0.06 and 0.13 eV deeper than measured; those tests had no larger supercell and no relaxation in the hybrid."}, "notes": ["Charges from +3 to −3 were calculated, in a supercell of 48 atoms whose images lie 10.3 Å apart. There, at one mean-value k-point, away from Γ, VASP relaxed 20 defect structures with PBEsol, and then, with r²SCAN+rVV10, the best at each charge that the defect held. A relaxation stops, often at its first step in the second functional, once it is predicted to gain under 4 meV more in the first or 8 meV in the second, and that gain is counted. One that runs out of steps may have up to 50 meV left. The size correction (after Kumagai and Oba) uses a static permittivity of 13.1.", "Only the nearest neighbours are listed, so longer bonds may be left out.", "A shallow level's depth isn't the hybrid's own, since the model takes its mass and permittivity from the study in r²SCAN."], "caution": "The crystal's structure or ground state is in some doubt; see the notes after the results.", "values": {"host_band_gap_eV": 1.14, "stable_charges": [0, -1], "transition_levels": [{"charges": "0/-1", "above_valence_band_eV": 0.04, "below_conduction_band_eV": 1.1, "kind": "shallow acceptor"}]}, "structure": {"cell": {"a": 5.934}, "sites": [["In", "4e", 0.2539, 0.2539, 0.2539], ["As", "1a", 0, 0, 0], ["P", "3c", 0, 0.5, 0.5]], "relaxed_in": "r²SCAN+rVV10", "starting_structure": "an ordered model of a disordered alloy, made by putting other elements into a structure from the Materials Project or the Crystallography Open Database and relaxing it with the learned potential PET-OMat"}, "ground_state": {"method": "r²SCAN+rVV10", "program": "our DFT code", "energy_above_hull_meV_per_atom": 4, "magnetic_order": "none"}, "notes_on_the_results": {"notes": ["VASP then relaxed the perfect cell and six of the defect's structures in HSE06, on the same lattice but without dispersion forces. The perfect cell's atoms hardly moved. The valence-band top is the perfect cell's highest level, moved by r²SCAN's step from its k-point to the true top, and the gap of 1.1 eV is HSE06's by our DFT code.", "With r²SCAN+rVV10, VASP also relaxed the states that are stable or nearly so in a larger supercell, of 96 atoms whose images lie 14.5 Å apart, and corrected them likewise. That changed their energies by 0.00 eV at −1. HSE06 wasn't run in that cell, and its energies at those charges are given the same changes.", "As the Fermi level rises through the gap, the defect's charge goes from 0 to −1. (0/−1) is shallow: no deeper state of its hole was found, and a hydrogen-like model with a calculated band mass of 0.48 free-electron masses binds it by roughly 0.038 eV. No positive state was found to be stable in the gap (though the crossing (+2/−1) lies only 0.36 eV inside the valence band).", "Counting from the valence-band top, the study from r²SCAN+rVV10's energies, in the same gap, has (0/−1) shallow, about 0.038 eV from the valence-band top by a hydrogen-like model.", "At a charge of −1, it has 4 In at 2.23 Å, where P had 4 In at 2.56 Å.", "The defect's own relaxation in HSE06 gained 0.02 eV at +3, 0.02 eV at +2, 0.02 eV at +1, 0.15 eV at 0 and 0.01 eV at −1.", "These further numbers aren't settled. Another state at a charge of 0 isn't counted, since some of the charge is in a band. If it is counted, then by HSE06's own states, at +3, +2, +1, 0 and −1, (0/−1) lies 0.27 eV inside the valence band. The energy of so spread a hole depends on the cell. At its one k-point, the perfect crystal's highest filled level lies 0.58 eV below the valence-band top, and the hole gains up to 0.10 eV by exchange with itself.", "The remaining notes are on the crystal's structure and ground state.", "At its size, the gap in r²SCAN+rVV10 is typically 20 to 40% too narrow, by our tests, and can be under half the real one."]}, "run_times": {"this_property": ["Our DFT code, r²SCAN single point, 2 runs (8 atoms): 5 s (54 k-points) and 9 s (256 k-points) on 4 vCPUs (AMD EPYC).", "Our DFT code, r²SCAN single point with band energies, 3 runs (8 atoms): from 7 s (108 k-points, bands at 3 k-points) to 14 s (108 k-points, bands at 51 k-points) on 4 vCPUs (AMD EPYC), summing to 28 s.", "Our DFT code, HSE06 single point (8 atoms, 5×5×5 k-mesh): 20 s on 16 vCPUs (AMD EPYC).", "Our DFT code, r²SCAN DFPT Γ-point phonons, permittivity and Born charges with their ground state (8 atoms, 108 k-points, 108-point k-mesh for the density and further k-points of its own for the field's response): 34 s on 16 vCPUs (AMD EPYC).", "pydefect, finite-size charge corrections, 26 runs: 2 to 3 s each on 4 vCPUs, summing to 62 s.", "Its runs, timed or not, include those on the perfect crystal, and the semilocal search for the defect's structures."]}}